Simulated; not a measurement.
{"formula": "RhSb3S8", "space_group": "R-3m", "property": "lattice thermal conductivity", "of": {"temperature_K": 600}, "method": {"name": "the phonons' Boltzmann equation with three-phonon, four-phonon and isotope scattering but none by electrons, and wave-like tunnelling between branches, on forces from r²SCAN+rVV10", "program": "The DFT code, phono3py 4.13 and FourPhonon 1.3, with our own scripts for the force constants", "known_error": "In our test on six metals, against the lattice's part in published calculations that have the electrons' scattering, three came within 15% and three were about 2 to 4 times too high, and four carbides and nitrides that we checked for their high values were 4 to 9 times too high."}, "notes": ["The crystal is taken as perfectly ordered, and any mixing of its elements on one kind of site, as in a solid solution, would usually lower the conductivity, and greatly if their masses differ widely.", "The conductivity is a mean over directions, for the perfect lattice as it is at 0 K, whether or not that survives to this temperature.", "The force constants were fitted to the forces in 90 randomly displaced supercells, without the long-range forces of Born charges, which need a gap.", "Across weak bonds the value is the least sure: in three layered crystals, other random supercells moved it by 11 to 24%, and the ratio of the best direction to the worst by up to 37%.", "The strongest bonds set the cubic forces' share, which says little of a loosely held atom.", "The carriers' medians are weighted by the heat that each mode carries, and that of the free path needn't be the product of the other two. These medians follow whichever modes still carry the heat, so more scattering can raise them.", "The carriers' speed along a direction is only its part that way, and the figures that name no direction are of the mean.", "Branches are counted from the lowest at each wavevector.", "The phonons' mesh has 729 wavevectors, and a listed mode's share of the heat is that of all its equivalent wavevectors together. The modes nearest Γ also stand for the longer waves that the mesh misses, so their shares, and those of the lowest frequencies, depend on the mesh.", "Tunnelling between branches is in the conductivity, and is left out of the shares of the heat and of the medians.", "An element's sites are numbered in the order in which the structure lists them.", "The heat capacity and the diffusivity too are the vibrations' alone.", "The supercells' electrons are smeared by 0.2 eV, which weakens any anomaly that comes from the Fermi surface.", "Wavevectors q are in the reciprocal axes of the conventional cell.", "The values leave out spin–orbit coupling."], "structure": {"cell": {"a": 7.248, "c": 17.381}, "sites": [["Rh", "3a", 0, 0, 0], ["Sb", "9e", 0.5, 0, 0], ["S", "6c", 0, 0, 0.2437], ["S", "18h", 0.1544, 0.8456, 0.0812]], "relaxed_in": "r²SCAN+rVV10", "starting_structure": "a calculated one from the Alexandria database"}, "values": {"conductivity_W_per_m_K": 2.9, "conductivity_by_axis_W_per_m_K": {"a": 3.9, "b": 3.9, "c": 0.89}, "isotopically_pure_conductivity_W_per_m_K": 2.9, "conductivity_in_100_nm_grains_W_per_m_K": 2.2, "conductivity_by_axis_within_one_100_nm_grain_W_per_m_K": {"a": 3.1, "b": 3.1, "c": 0.54}, "frequency_below_which_heat_is_carried_in_100_nm_grains_cm-1": {"50%": 56, "90%": 131}, "percent_of_heat_by_the_lowest_three_branches_in_100_nm_grains": 62, "lattice_thermal_diffusivity_mm2_per_s": 1.6, "isochoric_heat_capacity_MJ_per_m3_K": 1.84, "heat_carriers": {"median_free_path_nm": 21, "median_speed_km_per_s": 2.5, "median_lifetime_ps": 6.5, "percent_of_heat_capacity_that_carries_half_the_heat": 1.4}, "heat_carriers_along_the_best_direction": {"median_speed_km_per_s": 2.2, "median_lifetime_ps": 5.4, "percent_of_heat_capacity_that_carries_half_the_heat": 0.97}, "heat_carriers_along_the_worst_direction": {"median_speed_km_per_s": 1.4, "median_lifetime_ps": 31, "percent_of_heat_capacity_that_carries_half_the_heat": 0.1}, "frequency_below_which_heat_is_carried_cm-1": {"50%": 45, "90%": 116}, "percent_of_heat_by_frequency_cm-1": {"0 to 20": 13, "20 to 40": 30, "40 to 60": 21, "60 to 80": 13, "80 to 100": 8, "100 to 120": 6, "120 to 140": 3, "140 to 160": 3, "over 160": 4}, "percent_of_heat_by_branch": {"1": 20, "2": 23, "3": 26, "4": 2, "5": 9, "6": 5, "7 to 36": 15}, "modes_that_carry_the_most_heat": [{"branch": 3, "at": "q = (1/9, 0, 0)", "equivalent_wavevectors": 6, "frequency_cm-1": 30, "speed_km_per_s": 5.1, "lifetime_ps": 21, "percent_of_heat": 4.5}, {"branch": 3, "at": "q = (0, 1/9, 1/3)", "equivalent_wavevectors": 6, "frequency_cm-1": 32, "speed_km_per_s": 4.5, "lifetime_ps": 20, "percent_of_heat": 3.3}, {"branch": 3, "at": "q = (1/9, 0, 1/3)", "equivalent_wavevectors": 6, "frequency_cm-1": 34, "speed_km_per_s": 4.7, "lifetime_ps": 18, "percent_of_heat": 3.2}, {"branch": 2, "at": "q = (1/9, 0, 0)", "equivalent_wavevectors": 6, "frequency_cm-1": 17, "speed_km_per_s": 2.9, "lifetime_ps": 37, "percent_of_heat": 2.6}, {"branch": 2, "at": "q = (1/9, 0, 1/3)", "equivalent_wavevectors": 6, "frequency_cm-1": 19, "speed_km_per_s": 2.5, "lifetime_ps": 37, "percent_of_heat": 1.9}, {"branch": 3, "at": "q = (1/9, 1/9, 1/3)", "equivalent_wavevectors": 12, "frequency_cm-1": 53, "speed_km_per_s": 4.7, "lifetime_ps": 6.6, "percent_of_heat": 1.9}, {"branch": 3, "at": "q = (0, 0, 1/3)", "equivalent_wavevectors": 2, "frequency_cm-1": 18, "speed_km_per_s": 2.6, "lifetime_ps": 66, "percent_of_heat": 1.6}, {"branch": 1, "at": "q = (1/9, 0, 0)", "equivalent_wavevectors": 6, "frequency_cm-1": 11, "speed_km_per_s": 1.9, "lifetime_ps": 44, "percent_of_heat": 1.5}], "heat_capacity_weighted_anharmonic_linewidth_percent_of_frequency": 3.9, "cubic_forces_at_classical_thermal_displacements_percent_of_harmonic": 24, "four_phonon_percent_of_heat_carrying_phonons_scattering": 8, "tunnelling_percent_of_conductivity": 9}, "ground_state": {"method": "r²SCAN+rVV10", "program": "dft", "energy_above_hull_meV_per_atom": 70, "magnetic_order": "none"}, "notes_on_the_results": {"notes": ["In r²SCAN+rVV10 the crystal has no gap, or one of under 0.1 eV. Heat that electrons carry, which is most of a good metal's, is left out, and so is their scattering of phonons. In our test, InAs, InSb and black phosphorus, whose calculated gaps are under 0.1 eV, came within 13% of their measured conductivities. Cu, TiC and θ-TaN came within 15% of the lattice's part in published calculations that have that scattering, but W was 4 times as high. Al was about 2 to 3.5 times as high as published even without it. TiN, HfN, TaC and NbC, which were checked for their high values, were 4 to 9 times as high as published lattice parts.", "The conductivity would be 9% higher without four-phonon scattering, and 5% lower in the relaxation-time approximation.", "Our own correction for the longest sound waves, which phono3py's mesh samples poorly, gives 9% of the conductivity.", "The grains' walls are taken to scatter every phonon. The conductivity in grains includes 0.27 W/(m K) of tunnelling, which was calculated again with the walls' scattering added to the modes' widths. The values by axis within one grain include tunnelling.", "Tunnelling isn't calculated again for the mean values without four-phonon scattering and with one isotope of each element, but is held at 0.27 W/(m K).", "By the fitted force constants, the lowest optical mode at Γ is 72 cm⁻¹, moving the atoms mostly along c, with 86% of its kinetic energy on Sb and 14% on S; and the lowest mode of the waves that double the cell, at q = (0, 0, 3/2), is 30 cm⁻¹, moving the atoms mostly perpendicular to c, with 54% of its kinetic energy on Sb, 32% on S (25% on S2) and 14% on Rh. Under 40 cm⁻¹ the fit can be off by tens of cm⁻¹, and can hide a weak instability. A mode can be low because its atoms are heavy, so these shares needn't show which atom is held most loosely.", "A separate calculation of its harmonic spectrum, by frozen waves, found no imaginary mode at its own wavevectors."]}, "run_times": {"this_property": ["Drawing of randomly displaced supercells: 1 s on 4 vCPUs (AMD EPYC).", "r²SCAN+rVV10 single point, 94 runs: from 9 s (36 atoms, 24 k-points) to 76 s (60 atoms, 24 k-points) on 16 vCPUs, summing to 44 min.", "phono3py and FourPhonon, phonon Boltzmann transport with three-phonon scattering and randomly sampled four-phonon processes, after a fit of force constants to given forces (12 atoms, 729 three-phonon q-points): 3.4 min on 16 vCPUs (Intel Xeon).", "Together these used 13 vCPU-hours."]}}